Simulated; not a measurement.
{"formula": "Mg8Au2Ga", "space_group": "C2/m", "property": "orbital make-up of the electronic states", "method": {"name": "r²SCAN, with Löwdin's projections of the states", "program": "our DFT code", "known_error": "In our tests on 61 crystals, our DFT code and VASP agreed within 0.05 eV on a centre and 1 point on a share nine times in ten, but another choice of orbitals often changes a share by 10 to 60% of itself, and typically moves a centre by 0.1 eV, or by 0.3 for an early metal's d and 0.7 for a metal's p."}, "notes": ["Our DFT code projects the states on free atoms' orbitals, made orthogonal by Löwdin's method, and our own script averages over energy, so counts and shares are approximate.", "A shell's centre is the mean energy of the middle 80% of its filled states, over all its element's atoms, and its marks are the means around their 10% and 90% points. Its count includes its share of the bonds, so a formally empty shell has one too.", "Energies are from the Fermi level, and states are counted down to −12 eV, or −17 for Ga 4s and Ga 4p. A shell may have gaps between its marks, so its centre is a mean and needn't be a level. Weight in a distant band can pull a mark far out, and the centre too.", "Densities of states are of both spins, and are converged to about 5%, except beside narrow peaks and in dips. Those at the Fermi level are averaged over about 0.1 eV, so beside a steep edge they take in its tail.", "These states are calculated without spin–orbit coupling, which would split Au 5d."], "caution": "Some of these results are doubtful; see the notes after them.", "structure": {"cell": {"a": 15.653, "b": 4.57, "c": 6.683, "beta": 113.84}, "sites": [["Mg", "4i", 0.1029, 0, 0.4481], ["Mg", "4i", 0.1707, 0, 0.9383], ["Mg", "4i", 0.3088, 0, 0.722], ["Mg", "4i", 0.4772, 0, 0.2326], ["Au", "4i", 0.3232, 0, 0.3259], ["Ga", "2a", 0, 0, 0]], "relaxed_in": "r²SCAN", "starting_structure": "a calculated one from the Alexandria database"}, "values": {"filled_shells": {"Au 5d": {"electrons_per_atom": 9.8, "centre_eV": -5.34, "lower_mark_eV": -5.7, "upper_mark_eV": -4.9}, "Ga 4s": {"electrons_per_atom": 1.7, "centre_eV": -6.38, "lower_mark_eV": -8.2, "upper_mark_eV": -2.4}, "Ga 4p": {"electrons_per_atom": 3.9, "centre_eV": -2.4, "lower_mark_eV": -4.8, "upper_mark_eV": -0.6}}, "states_at_the_fermi_level_per_eV_per_atom": 0.3, "mean_states_per_eV_per_atom_in_ranges_from_the_fermi_level": {"−1.5 to 0 eV": 0.33, "−0.3 to 0 eV": 0.31, "0 to 0.3 eV": 0.33, "0 to 1.5 eV": 0.31}, "shares_at_the_fermi_level_percent": {"Ga 4p": 16, "Au 5d": 2, "Ga 4s": 1, "the rest": 80}, "states_at_the_fermi_level_per_eV_per_atom_of_its_element": {"Au 5d": 0.032, "Ga 4s": 0.043, "Ga 4p": 0.54}}, "ground_state": {"method": "r²SCAN", "program": "our DFT code", "energy_above_hull_meV_per_atom": 30, "magnetic_order": "none"}, "notes_on_the_results": {"notes": ["Within 1.5 eV of the Fermi level the density of states, per eV and atom and averaged over about 0.1 eV, is highest (0.38) at −1.20 eV. Within 1.5 eV of the Fermi level it is lowest (0.28) at +0.50 eV.", "The rest of the states lies in shells that aren't named, such as most elements' outer s, or in no orbital, as between the atoms. At the Fermi level it is so large that the named shells are a poor description. Most metals' empty p shells aren't projected on, so their neighbours' counts and shares take in part of that weight."]}, "run_times": {"this_property": ["Our DFT code, r²SCAN single point with density of states (11 atoms, 384 k-points, 2,475-point k-mesh for the density of states): 51 s on 16 vCPUs (AMD EPYC)."]}}